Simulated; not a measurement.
{"material": "amorphous Ge₃₆Sb₂₈Te₃₆", "family": "selector and phase-change alloys", "design": {"base": "Ge", "second": "Te", "second_percent": 36, "third": "Sb", "third_percent": 28, "fourth": null, "fourth_percent": 0}, "nominal_atomic_percent": {"Ge": 36.0, "Sb": 28.0, "Te": 36.0}, "method": "One cell of this glass, which learned potentials quenched from the melt and DFT then relaxed. One cell's values scatter about the glass's. The melts were cooled under a load, which was chosen to bring six trial glasses near their measured densities. So fast a quench leaves more disorder than a real glass has, and the composition may really crystallise or unmix. VASP then calculated the cells in r²SCAN+rVV10 at one k-point, without spin. A cell counts as relaxed if no force is over 0.15 eV/Å. A learned potential proposes how the ions follow a strain or a field, and directions in which it slides are pinned. That can leave one cell's modulus a fifth too high. The moduli are Voigt's averages, an upper bound. Neighbours are counted within 0.4 Å of the sum of their covalent radii but not across four-membered rings, and their means are over the atoms. The mean bond length averages each kind of bond's median. The formation energy is from the elements' crystals and molecules, whose runs had their own cutoff and k-meshes, with no correction. The electrons' responses are plain r²SCAN's. The spectrum is of independent electrons on a finer mesh, with the empty bands raised by HSE06's shift. Tauc's line is fitted where α is 100,000 to 400,000 per cm. The index is at 1550 nm, from that spectrum alone. The index leaves out the defects' absorption, below the Tauc gap or under 0.25 eV in r²SCAN. A nearly gapless cell's index can be a fifth from the others'.", "check_against_measurements": {"summary": "Against measurements on chalcogenide films and glasses, this method's mean error, and its root-mean-square error in a change, were: density 3% low and 4% (32 cases, and 1 with no value); Young's modulus 14% low and 20% (32 cases); index 7% high and 11% (18 cases); dielectric constant κ 4% high and 24% (8 cases, and 2 with no value); Tauc gap 22% low and 29% (27 cases). Over amorphous materials of all sorts, they were 1% high and 2% for 50 bond lengths, and 1% high and 13% for 53 coordination numbers. Between like materials the Tauc gap did no better than predicting no change. There were too few cases to judge dielectric constant κ. No formation energy or thermal conductivity was compared.", "properties": {"density": {"bar": "met", "least_change_taken_as_resolved": "10%"}, "Young's modulus": {"bar": "missed, with an error in a change of 20%, against a bar of 13% and 44% for predicting no change", "least_change_taken_as_resolved": "22%"}, "refractive index": {"bar": "missed, with an error in a change of 11%, against a bar of 3.5% and 22% for predicting no change", "least_change_taken_as_resolved": "13%"}, "mean bond length": {"bar": "missed, with an error in a change of 2.7% among films, against a bar of 2% and 22% for predicting no change", "least_change_taken_as_resolved": "4%"}, "mean coordination number": {"bar": "missed, with an error in a change of 13% (15% among films), against a bar of 10% and 69% for predicting no change", "least_change_taken_as_resolved": "17%"}}, "failed": {"Tauc gap, between like materials": "an error in a change of 29%, against a bar of 9% and 24% for predicting no change"}}, "atoms_in_the_cell": {"Ge": 36, "Sb": 28, "Te": 36}, "density_g_per_cm3": 5.656, "youngs_modulus_gpa": 30.473, "mean_coordination": 3.1, "mean_bond_length_angstrom": 2.729, "formation_energy_ev_per_atom": 0.099, "bulk_modulus_gpa": 22.559, "shear_modulus_gpa": 11.952, "failures": [], "structure_from_the_learned_potential": {"cubic_cell_side_angstrom": 14.505, "positions_angstrom": {"Ge": [[5.829, 9.259, 2.713], [0.744, 6.009, 7.535], [7.484, 4.877, 6.664], [12.406, 7.301, 10.13], [2.775, 3.933, 13.182], [7.916, 8.142, 1.914], [11.895, 12.814, 5.898], [4.256, 6.289, 10.603], [4.597, 4.778, 0.268], [3.999, 2.004, 12.138], [5.194, 1.15, 1.232], [14.414, 12.743, 11.369], [7.38, 4.136, 11.239], [10.784, 5.562, 9.032], [13.6, 10.829, 12.795], [14.172, 11.781, 5.539], [3.252, 9.089, 13.445], [10.37, 1.68, 11.16], [8.801, 7.889, 4.197], [7.718, 7.445, 9.393], [2.118, 5.727, 11.625], [1.204, 9.862, 2.042], [12.948, 3.881, 12.296], [0.844, 13.265, 7.167], [9.214, 5.628, 5.021], [8.132, 13.82, 11.696], [9.707, 11.9, 6.738], [10.725, 9.424, 4.36], [2.959, 7.782, 4.973], [13.657, 4.234, 6.474], [3.09, 13.006, 8.17], [9.372, 4.483, 2.77], [14.042, 9.336, 6.166], [4.734, 9.842, 9.067], [5.375, 7.533, 8.816], [8.357, 5.117, 9.029]], "Sb": [[12.09, 11.351, 2.132], [8.48, 11.527, 13.463], [11.499, 8.854, 6.851], [12.06, 7.512, 2.941], [3.252, 1.834, 5.849], [5.072, 6.454, 6.407], [5.958, 13.726, 3.084], [8.865, 9.845, 8.521], [8.088, 8.309, 11.901], [11.768, 1.232, 0.987], [9.319, 5.825, 12.832], [6.758, 2.47, 5.723], [8.004, 2.238, 3.118], [5.103, 13.505, 12.363], [7.832, 5.711, 0.894], [8.81, 11.429, 4.262], [0.525, 1.392, 6.855], [10.634, 2.917, 13.513], [4.763, 11.392, 6.932], [4.613, 11.485, 1.76], [2.586, 12.914, 10.811], [11.491, 5.987, 6.439], [13.945, 1.485, 4.184], [11.56, 0.511, 7.424], [13.958, 0.861, 11.863], [5.674, 10.955, 13.624], [5.916, 4.204, 3.527], [0.053, 0.993, 0.185]], "Te": [[4.482, 0.684, 8.139], [0.172, 7.609, 4.293], [13.364, 8.929, 0.895], [11.881, 3.187, 9.559], [0.282, 4.966, 9.972], [11.813, 4.065, 1.956], [6.732, 9.09, 5.308], [0.505, 3.793, 0.026], [2.995, 10.438, 4.966], [12.117, 6.524, 12.712], [1.414, 11.291, 14.153], [2.798, 9.899, 10.832], [7.925, 1.718, 10.219], [4.983, 3.829, 10.099], [10.689, 13.543, 3.591], [11.977, 12.647, 14.12], [11.443, 2.335, 5.26], [3.038, 4.701, 7.439], [10.761, 13.65, 10.899], [3.964, 7.447, 2.48], [8.25, 14.2, 14.438], [0.417, 4.137, 4.143], [6.735, 11.299, 9.933], [13.685, 12.208, 8.895], [3.646, 2.953, 2.418], [3.397, 13.911, 4.307], [1.839, 1.325, 10.42], [1.076, 8.579, 8.112], [3.273, 14.469, 14.346], [5.446, 6.971, 12.829], [1.057, 7.442, 13.185], [10.661, 9.546, 10.716], [8.796, 14.285, 7.268], [6.357, 2.797, 13.941], [0.178, 12.314, 3.006], [9.685, 9.621, 0.716]]}}, "structure_relaxed_by_dft": {"cubic_cell_side_angstrom": 14.608, "positions_angstrom": {"Ge": [[5.864, 9.381, 2.737], [0.797, 6.016, 7.542], [7.51, 4.927, 6.781], [12.333, 7.41, 10.167], [2.77, 4.024, 13.251], [7.984, 8.233, 1.968], [11.985, 12.856, 5.895], [4.218, 6.226, 10.643], [4.611, 4.874, 0.235], [3.876, 2.024, 12.192], [5.069, 1.209, 1.22], [14.501, 12.856, 11.444], [7.407, 4.086, 11.378], [10.783, 5.593, 9.126], [13.571, 10.961, 12.881], [14.265, 11.856, 5.562], [3.23, 9.129, 13.542], [10.439, 1.735, 11.174], [8.868, 8.042, 4.266], [7.723, 7.431, 9.623], [2.046, 5.744, 11.642], [1.161, 9.91, 2.018], [13.03, 3.97, 12.293], [0.851, 13.309, 7.235], [9.214, 5.772, 5.103], [8.136, 13.974, 11.881], [9.885, 12.042, 7.096], [10.804, 9.584, 4.431], [2.984, 7.686, 4.99], [13.744, 4.199, 6.456], [3.098, 13.02, 8.271], [9.414, 4.581, 2.856], [14.17, 9.402, 6.246], [4.793, 9.881, 9.126], [5.407, 7.541, 8.939], [8.366, 5.111, 9.16]], "Sb": [[12.109, 11.493, 2.146], [8.515, 11.722, 13.636], [11.609, 8.867, 6.888], [12.157, 7.64, 2.937], [3.526, 1.708, 5.849], [5.147, 6.438, 6.516], [6.192, 13.906, 2.858], [8.847, 9.634, 8.49], [8.096, 8.315, 12.124], [11.893, 1.267, 1.017], [9.418, 5.832, 12.968], [6.805, 2.531, 5.746], [8.012, 2.336, 3.131], [5.127, 13.645, 12.548], [7.935, 5.802, 0.902], [8.917, 11.571, 4.56], [0.729, 1.368, 6.817], [10.737, 2.918, 13.587], [4.756, 11.427, 6.967], [4.679, 11.677, 1.699], [2.627, 13.007, 10.926], [11.515, 6.003, 6.525], [14.291, 1.518, 4.104], [11.894, 0.508, 7.347], [14.025, 0.893, 11.899], [5.728, 11.013, 13.7], [5.873, 4.249, 3.581], [0.081, 1.136, 0.139]], "Te": [[4.57, 0.558, 8.241], [0.091, 7.694, 4.298], [13.444, 8.99, 0.878], [11.834, 3.156, 9.387], [0.283, 4.904, 9.964], [11.859, 4.157, 1.987], [6.753, 9.232, 5.321], [0.382, 3.953, 14.487], [3.058, 10.352, 4.992], [12.203, 6.619, 12.799], [1.354, 11.297, 14.213], [2.854, 9.988, 10.899], [7.943, 1.655, 10.334], [5.0, 3.748, 10.216], [10.761, 13.64, 3.611], [12.044, 12.835, 14.246], [11.724, 2.285, 5.154], [3.134, 4.67, 7.49], [10.71, 13.759, 10.962], [4.01, 7.498, 2.504], [8.406, 14.382, 0.047], [0.438, 4.249, 4.14], [6.905, 11.266, 9.923], [13.778, 12.263, 8.974], [3.574, 2.939, 2.572], [3.696, 13.891, 4.282], [1.788, 1.277, 10.405], [1.061, 8.572, 8.211], [3.224, 14.424, 14.564], [5.357, 6.921, 12.916], [1.008, 7.563, 13.138], [10.577, 9.522, 10.786], [9.09, 0.02, 7.199], [6.297, 2.768, 14.074], [0.192, 12.366, 3.044], [9.723, 9.746, 0.72]]}}, "run_times": ["melt and quench on a learned NEP in LAMMPS, and an anneal on PET-MAD-S 1.6, 6 runs (100 atoms): 1,444 to 1,556 s each on 4 vCPUs (AMD EPYC).", "r²SCAN+rVV10 relaxation in VASP, 6 runs (100 atoms): 365 to 1,550 s each on 16 vCPUs (AMD EPYC, Intel Xeon).", "a step, with no result, 4 runs: 88 to 106 s each on 16 vCPUs (AMD EPYC).", "r²SCAN+rVV10 elastic constants in VASP, 6 runs (100 atoms): 739 to 1,390 s each on 16 vCPUs (AMD EPYC, Intel Xeon).", "HSE06 levels in VASP, 4 runs (100 atoms): 163 to 209 s each on 16 vCPUs (AMD EPYC).", "r²SCAN optical spectrum in VASP, 4 runs (100 atoms): 515 to 718 s each on 16 vCPUs (AMD EPYC, Intel Xeon)."]}